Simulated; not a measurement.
{"material": "amorphous SiO₂/largely crystalline HfO₂ with an oxide layer of 50% In and 50% Na", "family": "dipole layers between amorphous silica and largely crystalline hafnia", "design": {"dopant": "Na", "codopant": "In", "share": 50}, "added_cations_1e14_per_cm2": {"In": 3.63, "Na": 3.63}, "method": "Learned potentials made this structure. NEP89 quenched the two films, and PET-MAD relaxed them, and then, with every mass set to 25 u, melted the middle of the stack at 5000 K, held it at 3200 K for 4.5 ps, cooled it to 1400 K in 9 ps and then to 100 K, and relaxed it. r²SCAN at 500 eV (PAW, Γ point, dipole correction) then relaxed it for up to 12 steps, towards 0.12 eV/Å. Atoms tagged 0 stayed where the potentials put them, and those tagged 2 moved as one body. The undoped stacks' and crystalline oxides' values were calculated beforehand in the DFT code, with the same PAW files. A threshold shift is the vacuum step of a blank, which is the same stack with a layer of HfO₂, less this stack's.", "check_against_measurements": "This method missed its check: for six elements, differences between mean shifts were 0.32 V off, where 0.25 was allowed and predicting no change gives 0.44. That supports a large change's direction, and not its size. The other quantities are unchecked. No measured shift was compared for In. No measured shift was compared for Na.", "limits": "There is no silicon channel, gate metal or fixed charge, and the layer was put at the interface by hand. The potentials have no explicit long-range electrostatics. PET-MAD's energies favour large dipoles more than r²SCAN's do, so it probably exaggerates differences between layers. The slab's free faces can set its gap. The melt's height is fixed by an assumed volume for each oxide, which the added thickness mostly repeats.", "note": "This is one small glass. Its step scatters from glass to glass by 0.6 to 1.2 V, depending on the layer, so only the mean of many is a prediction. A state's shares are as the DFT code divides it among the atoms, and another division would give other shares.", "zero_of_the_shifts": "The blank only adds HfO₂ to HfO₂, which should shift nothing, yet its vacuum step lies 0.26 ± 0.05 V from that of the stack with no layer, for an unknown cause. So the zero of these shifts is unsure by about that much, and those from the blank were mostly more negative than the measured ones.", "threshold_shift_of_all_cells_V": {"mean": -0.918, "standard_error": 0.085, "cells": 128, "mean_from_the_stack_with_no_layer": -0.653}, "r2SCAN": {"vacuum_step_hafnia_less_silica_eV": -0.781, "slab_gap_eV": 3.277, "highest_filled_state_shares": {"Si": 0.04, "O": 0.94, "Hf": 0.0, "Na": 0.02, "In": 0.0}, "lowest_empty_state_shares": {"Si": 0.02, "O": 0.53, "Hf": 0.1, "Na": 0.03, "In": 0.32}, "threshold_shift_V": -1.071, "largest_force_left_eV_per_angstrom": 0.09, "dopants": {"In": {"effective_coordination_number": 4.67, "oxygen_bond_angstrom": 2.117, "share_of_its_oxygens_on_Si": 0.28, "share_of_its_oxygens_on_Hf": 0.83}, "Na": {"effective_coordination_number": 3.45, "oxygen_bond_angstrom": 2.249, "share_of_its_oxygens_on_Si": 0.71, "share_of_its_oxygens_on_Hf": 0.57}}, "Si_O_Si_bridges": 42, "oxygens_on_one_Si": 12, "O_O_bonds": 0}, "structure_from_the_learned_potentials": {"cell_angstrom": [10.5, 10.5, 29.0], "elements": "Si Si Si O O O O O Si O O O O O O O O O Si O Si O O O Si O O O O O Si O Si O O Si Si O Si Si Si O O O Si O O O Si O O Si O Si Si O O O O O O O O Si O O O Si Si O Si Si Hf O O Hf Hf O Hf O O O O O O Hf O Hf O Hf Hf O O Hf Hf O O O O Hf O O Hf O O O O Hf Hf Hf O Hf O O O O O Hf O O O O O Hf O Hf Hf O Hf O O O Hf O Hf O O O O O Hf O O O Na Na Na In In O O In O Na O O O O O In", "tags": "1010001100100101101101001010101101011000111101100110110100011001010110001221222122211212222212121222111211211122111121211121212211112222212111211111111111111111", "positions_angstrom": [[4.676, 8.083, 11.589], [5.356, 6.507, 6.118], [5.368, 1.876, 9.495], [4.18, 5.397, 5.957], [1.628, 4.806, 5.886], [1.114, 8.47, 8.052], [4.787, 2.96, 10.546], [6.531, 4.861, 11.244], [8.049, 5.33, 6.33], [6.78, 2.412, 8.783], [9.996, 0.352, 12.624], [6.089, 2.103, 6.266], [2.906, 4.525, 8.181], [2.878, 0.234, 15.538], [0.042, 10.028, 6.254], [5.102, 9.47, 12.308], [5.177, 6.997, 12.653], [6.75, 5.894, 5.525], [2.88, 5.606, 9.425], [9.822, 1.041, 19.868], [1.043, 8.726, 6.46], [5.394, 7.987, 10.11], [2.514, 9.02, 5.901], [9.442, 9.755, 8.586], [0.371, 1.778, 9.77], [4.476, 9.098, 7.804], [3.091, 8.001, 11.344], [7.927, 3.803, 6.838], [1.974, 9.884, 12.693], [8.487, 1.21, 7.035], [0.308, 4.542, 10.562], [0.751, 3.318, 9.637], [0.017, 8.71, 9.21], [10.464, 3.922, 12.006], [3.513, 2.834, 6.244], [1.064, 0.683, 12.497], [8.758, 0.941, 11.774], [0.571, 7.324, 5.8], [4.574, 1.642, 6.617], [4.758, 7.742, 8.638], [1.585, 1.171, 15.386], [1.364, 1.276, 10.99], [5.646, 0.598, 10.409], [5.702, 1.352, 13.076], [0.358, 5.767, 6.239], [9.364, 1.418, 10.304], [0.754, 9.004, 10.61], [5.62, 6.753, 7.701], [9.351, 6.058, 8.764], [1.448, 5.655, 10.261], [9.326, 4.997, 9.976], [4.083, 9.208, 6.223], [3.96, 5.32, 10.561], [10.027, 4.387, 13.529], [9.804, 0.37, 7.457], [9.574, 7.442, 9.524], [4.896, 7.964, 5.499], [0.142, 5.61, 7.859], [4.504, 1.344, 8.222], [7.605, 10.298, 11.799], [4.549, 4.356, 12.965], [0.369, 1.413, 8.162], [4.37, 0.25, 5.8], [5.043, 4.421, 11.372], [9.456, 5.36, 5.503], [1.029, 7.445, 12.893], [3.315, 7.041, 8.805], [1.666, 8.496, 11.898], [6.023, 0.229, 11.945], [8.207, 6.273, 7.65], [3.06, 4.377, 6.558], [7.349, 2.369, 7.247], [4.757, 5.974, 14.308], [9.966, 5.22, 23.445], [6.469, 8.027, 23.5], [6.904, 7.975, 17.964], [1.219, 9.178, 23.069], [9.968, 10.47, 23.446], [8.216, 3.928, 23.074], [8.706, 9.154, 18.109], [1.218, 7.708, 21.679], [1.216, 5.184, 21.487], [2.966, 5.22, 23.44], [0.968, 4.378, 14.269], [4.51, 3.75, 18.154], [2.968, 1.345, 21.97], [5.157, 6.584, 17.803], [8.22, 9.177, 23.074], [6.464, 2.778, 23.501], [6.467, 1.341, 21.976], [1.217, 3.928, 23.069], [8.215, 2.457, 21.687], [6.387, 1.266, 19.789], [2.968, 6.594, 21.971], [8.171, 5.187, 19.282], [4.726, 10.434, 21.488], [3.804, 9.082, 18.024], [2.968, 8.03, 23.496], [4.723, 5.185, 21.489], [4.718, 3.928, 23.071], [3.115, 6.225, 19.811], [3.234, 5.506, 15.729], [8.171, 0.145, 19.371], [8.218, 7.707, 21.685], [0.218, 0.554, 15.996], [6.522, 9.19, 16.453], [8.217, 5.181, 21.49], [3.47, 7.273, 17.091], [8.835, 10.233, 16.209], [1.286, 5.58, 19.304], [4.72, 7.709, 21.682], [9.965, 1.342, 21.973], [6.394, 9.222, 19.443], [6.549, 3.955, 19.54], [7.857, 0.694, 14.806], [6.61, 6.492, 19.849], [8.217, 10.432, 21.491], [6.534, 2.622, 17.894], [6.467, 5.218, 23.448], [1.474, 3.955, 18.259], [10.186, 5.701, 16.042], [7.867, 1.107, 17.615], [1.216, 10.434, 21.487], [7.195, 2.326, 14.173], [9.971, 8.03, 23.497], [4.774, 10.444, 19.315], [4.721, 9.178, 23.071], [1.215, 2.457, 21.679], [1.441, 4.703, 16.177], [1.646, 6.542, 17.562], [9.214, 8.618, 15.259], [9.95, 6.152, 19.8], [6.469, 6.592, 21.974], [4.718, 2.459, 21.681], [9.967, 6.593, 21.972], [6.468, 10.468, 23.449], [2.969, 10.471, 23.439], [8.326, 3.812, 17.809], [2.966, 2.78, 23.495], [7.988, 6.357, 17.638], [4.974, 5.255, 19.381], [3.051, 1.108, 19.691], [9.968, 2.78, 23.498], [4.121, 7.901, 15.342], [7.453, 6.501, 12.327], [3.619, 2.32, 13.063], [7.89, 3.443, 10.482], [3.014, 2.376, 18.032], [8.143, 4.951, 15.989], [6.523, 5.754, 14.937], [9.278, 5.81, 13.352], [10.292, 7.194, 14.476], [8.921, 3.543, 14.438], [1.094, 10.301, 19.29], [8.106, 2.281, 12.323], [1.981, 2.58, 16.183], [1.486, 1.618, 13.768], [4.882, 1.098, 17.575], [6.512, 3.104, 15.918], [4.65, 9.935, 16.066]]}, "structure_after_r2SCAN": {"cell_angstrom": [10.5, 10.5, 29.0], "elements": "Si Si Si O O O O O Si O O O O O O O O O Si O Si O O O Si O O O O O Si O Si O O Si Si O Si Si Si O O O Si O O O Si O O Si O Si Si O O O O O O O O Si O O O Si Si O Si Si Hf O O Hf Hf O Hf O O O O O O Hf O Hf O Hf Hf O O Hf Hf O O O O Hf O O Hf O O O O Hf Hf Hf O Hf O O O O O Hf O O O O O Hf O Hf Hf O Hf O O O Hf O Hf O O O O O Hf O O O Na Na Na In In O O In O Na O O O O O In", "tags": "1010001100100101101101001010101101011000111101100110110100011001010110001221222122211212222212121222111211211122111121211121212211112222212111211111111111111111", "positions_angstrom": [[4.789, 8.136, 11.533], [5.356, 6.507, 6.118], [5.375, 1.873, 9.49], [4.18, 5.397, 5.957], [1.628, 4.806, 5.886], [1.114, 8.47, 8.052], [4.825, 2.982, 10.523], [6.607, 4.946, 10.974], [8.049, 5.33, 6.33], [6.78, 2.412, 8.783], [10.075, 0.5, 12.583], [6.089, 2.103, 6.266], [2.906, 4.525, 8.181], [3.152, 0.307, 15.359], [0.042, 10.028, 6.254], [5.233, 9.474, 12.328], [5.309, 6.99, 12.505], [6.75, 5.894, 5.525], [2.904, 5.604, 9.421], [10.198, 1.095, 19.6], [1.043, 8.726, 6.46], [5.48, 8.035, 10.051], [2.514, 9.02, 5.901], [9.442, 9.755, 8.586], [0.429, 1.81, 9.732], [4.476, 9.098, 7.804], [3.213, 8.132, 11.242], [7.927, 3.803, 6.838], [1.99, 9.894, 12.659], [8.487, 1.21, 7.035], [0.373, 4.537, 10.503], [0.814, 3.343, 9.542], [0.017, 8.71, 9.21], [10.603, 3.828, 11.916], [3.513, 2.834, 6.244], [1.157, 0.731, 12.412], [8.819, 1.029, 11.725], [0.571, 7.324, 5.8], [4.574, 1.642, 6.617], [4.758, 7.742, 8.638], [1.834, 1.21, 15.228], [1.454, 1.266, 10.887], [5.647, 0.61, 10.422], [5.778, 1.368, 13.091], [0.358, 5.767, 6.239], [9.42, 1.471, 10.256], [0.774, 8.981, 10.604], [5.62, 6.753, 7.701], [9.351, 6.058, 8.764], [1.472, 5.687, 10.236], [9.377, 5.002, 9.979], [4.083, 9.208, 6.223], [3.959, 5.315, 10.576], [10.254, 4.36, 13.429], [9.804, 0.37, 7.457], [9.564, 7.446, 9.52], [4.896, 7.964, 5.499], [0.142, 5.61, 7.859], [4.504, 1.344, 8.222], [7.684, 10.373, 11.75], [4.828, 4.364, 12.905], [0.369, 1.413, 8.162], [4.37, 0.25, 5.8], [5.155, 4.462, 11.274], [9.456, 5.36, 5.503], [1.291, 7.383, 12.832], [3.315, 7.041, 8.805], [1.773, 8.511, 11.837], [6.099, 0.262, 11.942], [8.207, 6.273, 7.65], [3.06, 4.377, 6.558], [7.349, 2.369, 7.247], [5.028, 6.016, 14.199], [10.345, 5.298, 23.186], [6.848, 8.105, 23.241], [7.226, 8.031, 17.725], [1.598, 9.256, 22.81], [10.347, 10.548, 23.187], [8.596, 4.006, 22.815], [9.032, 9.199, 17.834], [1.597, 7.786, 21.42], [1.595, 5.262, 21.228], [3.345, 5.299, 23.182], [1.229, 4.387, 14.101], [4.85, 3.807, 17.982], [3.347, 1.423, 21.712], [5.479, 6.668, 17.549], [8.599, 9.255, 22.815], [6.844, 2.856, 23.242], [6.846, 1.419, 21.717], [1.596, 4.006, 22.81], [8.594, 2.535, 21.428], [6.758, 1.347, 19.544], [3.347, 6.673, 21.712], [8.541, 5.263, 19.042], [5.105, 10.512, 21.229], [4.112, 9.175, 17.813], [3.348, 8.109, 23.237], [5.102, 5.263, 21.23], [5.097, 4.006, 22.812], [3.483, 6.332, 19.538], [3.525, 5.543, 15.587], [8.547, 0.196, 19.113], [8.597, 7.786, 21.426], [0.48, 0.57, 15.828], [6.813, 9.246, 16.223], [8.596, 5.259, 21.232], [3.759, 7.368, 16.914], [9.074, 10.281, 15.96], [1.641, 5.68, 19.073], [5.099, 7.787, 21.424], [10.344, 1.42, 21.714], [6.739, 9.299, 19.189], [6.904, 4.057, 19.33], [8.008, 0.787, 14.641], [6.976, 6.585, 19.589], [8.596, 10.51, 21.232], [6.876, 2.693, 17.748], [6.846, 5.296, 23.189], [1.834, 4.043, 18.062], [10.467, 5.722, 15.89], [8.199, 1.172, 17.387], [1.595, 10.512, 21.228], [7.322, 2.418, 14.067], [10.35, 8.108, 23.238], [5.135, 10.52, 19.066], [5.1, 9.256, 22.812], [1.594, 2.535, 21.421], [1.726, 4.75, 15.993], [1.923, 6.652, 17.338], [9.393, 8.698, 14.94], [10.305, 6.246, 19.555], [6.848, 6.67, 21.716], [5.097, 2.537, 21.422], [10.346, 6.671, 21.714], [6.847, 10.546, 23.191], [3.348, 10.549, 23.18], [8.691, 3.85, 17.622], [3.345, 2.859, 23.236], [8.308, 6.41, 17.391], [5.331, 5.348, 19.136], [3.426, 1.192, 19.465], [10.347, 2.858, 23.239], [4.392, 7.963, 15.154], [7.634, 6.461, 12.2], [3.743, 2.444, 13.07], [7.948, 3.454, 10.341], [3.356, 2.444, 17.8], [8.405, 4.979, 15.795], [6.84, 5.847, 14.702], [9.499, 5.779, 13.233], [10.494, 7.194, 14.36], [9.166, 3.503, 14.327], [1.481, 10.38, 19.016], [8.119, 2.382, 12.197], [2.238, 2.628, 16.002], [1.669, 1.678, 13.631], [5.227, 1.175, 17.33], [6.759, 3.27, 15.797], [4.961, 10.012, 15.791]]}, "run_times": ["melt and quench of 2 cells with the learned potential PET-MAD, 64 runs (160 atoms): 1,886 to 6,805 s each on 4 vCPUs (AMD EPYC, Intel Xeon).", "r²SCAN relaxation, 128 runs (160 atoms): 115 to 591 s each on 16 vCPUs (AMD EPYC, Intel Xeon).", "HSE06 single point, 4 runs (160 atoms): 429 to 851 s each on 16 vCPUs (AMD EPYC, Intel Xeon)."]}